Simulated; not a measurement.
{"material": "amorphous Hf₆₈Al₃₂ oxide", "family": "amorphous high-κ oxides", "design": {"base": "Hf", "second": "Al", "second_percent": 32, "third": null, "third_percent": 0, "fourth": null, "fourth_percent": 0, "nitrogen": 0}, "nominal_atomic_percent": {"Al": 11.27, "Hf": 23.94, "O": 64.79}, "method": "The learned potential PET-MAD-S 1.6 cooled 6 melts of about 100 atoms (starting temperature 4100 to 4500 K) at 90 to 98 K/ps, with its pressure corrected to DFT's, to 45% of their starting temperature, and then to 300 K in a few ps. r²SCAN+rVV10 then relaxed each glass's atoms and volume at 0 K. Springs kept the hot anions from pairing. So fast a quench leaves more disorder than a real glass has, and the composition may really crystallise or unmix. VASP then calculated the cells in r²SCAN+rVV10 at one k-point, without spin. A cell counts as relaxed if no force is over 0.15 eV/Å. A learned potential proposes how the ions follow a strain or a field, and directions in which it slides are pinned. That can leave one cell's modulus a fifth too high. The moduli are Voigt's averages, an upper bound. Neighbours are counted within 1.32 times the cation's usual distance to its three nearest anions, and their means are over the cations. The mean bond length averages each kind of bond's median. The formation energy is from the elements' crystals and molecules, whose runs had their own cutoff and k-meshes, with no correction. The electrons' responses are plain r²SCAN's. The spectrum is of independent electrons on a finer mesh, with the empty bands raised by HSE06's shift. Tauc's line is fitted where α is 30,000 to 200,000 per cm, and no gap is given where it ends well below the cells' lowest transitions. The index is at 633 nm, from ε∞ in a finite field, with that spectrum's dispersion.", "check_against_measurements": {"summary": "Against measurements on dense films and bulk glasses of oxides and oxynitrides, this method's mean error, and its root-mean-square error in a change, were: density 1% low and 5% (45 cases); Young's modulus 18% low and 21% (29 cases); index 1% high and 3% (34 cases); dielectric constant κ 3% low and 37% (76 cases); Tauc gap 13% low and 23% (31 cases, and 1 with no value). Over amorphous materials of all sorts, they were 1% high and 2% for 50 bond lengths, and 1% high and 13% for 53 coordination numbers. No formation energy or thermal conductivity was compared.", "properties": {"density": {"bar": "met", "least_change_taken_as_resolved": "12%"}, "Young's modulus": {"bar": "missed, with an error in a change of 21% (23% among films), against a bar of 11% and 64% for predicting no change", "least_change_taken_as_resolved": "26%"}, "refractive index": {"bar": "missed, with an error in a change of 4.1% among films, against a bar of 3.5% and 19% for predicting no change", "least_change_taken_as_resolved": "7%"}, "dielectric constant κ": {"bar": "missed, with an error in a change of 37% (45% among films), against a bar of 15% and 90% for predicting no change", "least_change_taken_as_resolved": "57%"}, "Tauc gap": {"bar": "missed, with an error in a change of 23%, against a bar of 9% and 39% for predicting no change", "least_change_taken_as_resolved": "26%"}, "mean bond length": {"bar": "missed, with an error in a change of 2.7% among films, against a bar of 2% and 22% for predicting no change", "least_change_taken_as_resolved": "4%"}, "mean coordination number": {"bar": "missed, with an error in a change of 13% (15% among films), against a bar of 10% and 69% for predicting no change", "least_change_taken_as_resolved": "17%"}}}, "density_g_per_cm3": {"mean": 7.919, "standard_error": 0.071, "cells": 6}, "youngs_modulus_gpa": {"mean": 158.887, "standard_error": 5.903, "cells": 6}, "refractive_index": {"mean": 1.984, "standard_error": 0.01, "cells": 4}, "static_dielectric_constant": {"mean": 15.989, "standard_error": 0.819, "cells": 4}, "tauc_gap_ev": {"mean": 5.643, "standard_error": 0.052, "cells": 4}, "mean_coordination": {"mean": 5.91, "standard_error": 0.062, "cells": 6}, "mean_bond_length_angstrom": {"mean": 2.033, "standard_error": 0.004, "cells": 6}, "formation_energy_ev_per_atom": {"mean": -3.586, "standard_error": 0.006, "cells": 6}, "reuss_lower_bound_on_youngs_modulus_gpa": 140.298, "neighbours": {"Al": {"O": {"number": 4.735, "median_distance_angstrom": 1.82}}, "Hf": {"O": {"number": 6.465, "median_distance_angstrom": 2.107}}, "O": {"Al": {"number": 0.826, "median_distance_angstrom": 1.82}, "Hf": {"number": 2.387, "median_distance_angstrom": 2.107}}}, "spectrum": {"note": "Near and below the gap it includes the defect states that so fast a quench leaves.", "photon_energy_ev": [4.6, 5.1, 5.6, 6.1, 6.6, 7.1, 7.6, 8.1, 8.6], "epsilon_2": [0.0, 0.0, 0.022, 0.238, 0.888, 2.046, 3.308, 4.168, 4.595]}, "notes_on_the_results": {"remarks": ["HSE06's highest filled and lowest empty levels at Γ, which may be a defect's, lie 5.66, 5.72, 5.57, 5.43 eV apart in the cells. It puts the six levels on each side of the gap 1.13 eV further apart, on average, than r²SCAN does.", "Tauc's line is fitted to the cells' mean r²SCAN spectrum of independent electrons, raised by that much, where α is 30,000 to 200,000 cm⁻¹. α first reaches 10,000 cm⁻¹ at 5.85 eV and 100,000 cm⁻¹ at 6.55 eV.", "The cells' own indices are 1.968, 1.991, 2.009, 1.969, and those cells' mean density is 7.909 g/cm³."]}, "run_times": ["melt and quench on the learned potential PET-MAD-S 1.6 (with VASP's single points, to correct its pressure), 6 runs (97 to 102 atoms): 4,444 to 12,273 s each on 4 vCPUs (AMD EPYC).", "r²SCAN+rVV10 relaxation in VASP, 6 runs (97 to 102 atoms): 190 to 463 s each on 16 vCPUs (AMD EPYC, Intel Xeon).", "r²SCAN response to a field in VASP, 4 runs (97 to 102 atoms): 680 to 1,281 s each on 16 vCPUs (AMD EPYC, Intel Xeon).", "r²SCAN+rVV10 force constants in VASP, 4 runs (97 to 102 atoms): 431 to 697 s each on 16 vCPUs (AMD EPYC).", "r²SCAN+rVV10 elastic constants in VASP, 6 runs (97 to 102 atoms): 684 to 2,254 s each on 16 vCPUs (AMD EPYC, Intel Xeon).", "HSE06 levels in VASP, 4 runs (97 to 102 atoms): 138 to 263 s each on 16 vCPUs (AMD EPYC, Intel Xeon).", "r²SCAN optical spectrum in VASP, 4 runs (97 to 102 atoms): 294 to 1,112 s each on 16 vCPUs (AMD EPYC)."]}